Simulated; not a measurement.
{"formula": "SrMg2Zn2In2", "space_group": "R-3m", "property": "plasma frequency and Fermi velocity", "method": {"name": "r²SCAN", "program": "The DFT code and BoltzTraP2 26.3.1", "known_error": "In our tests on 28 metals, its plasma frequencies missed the measured ones by 13% in the median and were mostly too high, most of all in the magnets Fe and FeSn, at 1.7 and 2.6 times the measured."}, "notes": ["BoltzTraP2 interpolated the bands from 144 irreducible k-points. The sums over the Fermi surface are at 300 K, without spin–orbit coupling. The plasma frequency is Drude's, unscreened. All electrons are taken to have one mean free path λ, which isn't calculated. Correlations that make electrons heavier are left out."], "values": {"plasma_frequency_eV": 4.23, "rms_fermi_velocity_1e5_m_per_s": 7.9, "resistivity_times_mean_free_path_1e-16_ohm_m2": 22.7, "lowest_plasma_frequency_eV": 2.98, "highest_plasma_frequency_eV": 4.73, "resistivity_times_mean_free_path_along_best_axis_1e-16_ohm_m2": 19.1, "resistivity_times_mean_free_path_along_worst_axis_1e-16_ohm_m2": 36.8}, "structure": {"cell": {"a": 4.628, "c": 27.377}, "sites": [["Sr", "3a", 0, 0, 0], ["Mg", "6c", 0, 0, 0.1362], ["Zn", "6c", 0, 0, 0.4193], ["In", "6c", 0, 0, 0.2489]], "relaxed_in": "r²SCAN", "starting_structure": "a calculated one from the Alexandria database"}, "ground_state": {"method": "r²SCAN", "program": "dft", "energy_above_hull_meV_per_atom": 66, "magnetic_order": "none"}, "notes_on_the_results": {"notes": ["The plasma frequency is 4.73 eV in the ab plane and 2.98 along c, with a root mean square of 4.23. On their own k-mesh, these sums have 0.27 states per eV and atom at the Fermi level.", "The resistivity times λ is 19.1 × 10⁻¹⁶ Ω m² in the ab plane and 36.8 along c, with a harmonic mean of 22.7."]}, "run_times": {"this_property": ["r²SCAN single point with band energies, 2 runs (7 atoms, 338 k-points): 12 s (bands at 50 k-points) and 18 s (bands at 144 k-points) on 4 vCPUs (AMD EPYC).", "r²SCAN single point with band energies (7 atoms, 338 k-points, bands at 320 k-points): 12 s on 16 vCPUs (AMD EPYC).", "BoltzTraP2, band interpolation and Boltzmann transport, 2 runs (7 atoms, 7 bands): 10 s (50 irreducible k-points) and 13 s (144 irreducible k-points) on 4 vCPUs (Intel Xeon).", "Together these used 6.7 vCPU-minutes."]}}